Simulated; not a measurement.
{"formula": "Ni2GeSi", "space_group": "Pmn2_1", "property": "surface energy and work function", "of": {"face": "(0 1 0)", "termination": "Ge, with 2 Ni at 1.04 Å beneath it as cut"}, "method": {"name": "r²SCAN on a slab", "program": "dft", "known_error": "In our r²SCAN tests, work functions were 0.2 eV too low on average and up to 0.7 (37 faces of 16 crystals), and five elements' mean surface energies within 21% of measurement; compounds' are untested."}, "notes": ["The slab has no spin, so any moment that Ni would take up at the face is left out.", "The surface stress is rough: in our test on one face of a metal, it went from 0.8 to 1.9 N/m with the mesh and the thickness.", "The cut breaks 31.3 Ni–Ge (2.33 to 2.46 Å) bonds per nm², for the two new faces together.", "The slab is bare and stoichiometric. A learned potential (PET-OMat) chose its cut and starting positions, from which r²SCAN relaxed it. A reconstruction may have been missed, and no other thickness was tried."], "structure": {"cell": {"a": 3.365, "b": 5.26, "c": 5.691}, "sites": [["Ni", "2a", 0, 0.2319, 0], ["Ni", "2a", 0, 0.7556, 0.1206], ["Ge", "2a", 0, 0.5643, 0.7282], ["Si", "2a", 0, 0.0655, 0.3945]], "relaxed_in": "r²SCAN", "starting_structure": "a calculated one from the Open Quantum Materials Database", "slab": {"atoms": 24, "thickness_A": 15.8, "surface_cell": {"a": 3.36, "b": 5.69, "gamma": 90.0}}}, "values": {"surface_energy_J_per_m2": 1.88, "work_function_eV": 4.81, "tensile_surface_stress_averaged_over_directions_N_per_m": 2.9, "outer_atoms_move_out_from_slab_middle_A": {"Ge": -0.05}}, "ground_state": {"method": "r²SCAN", "program": "dft", "energy_above_hull_meV_per_atom": 36, "magnetic_order": "none"}, "run_times": {"this_property": ["The learned potential PET-OMat, first guess at the structure, which DFT may not use (8 atoms): 16 s on 4 vCPUs (AMD EPYC).", "The learned potential PET-OMat, screening and relaxations of candidate slabs, 3 runs (at most 112 atoms): from 43 s (1 face) to 3.4 min (13 faces) on 16 vCPUs (AMD EPYC), summing to 5.1 min.", "r²SCAN relaxation in a fixed cell, 3 runs (cell with vacuum, 5 steps): from 49 s (24 atoms, 77 k-points) to 2.2 min (48 atoms, 42 k-points) on 16 vCPUs (AMD EPYC), summing to 4.5 min.", "r²SCAN single point, 6 runs: from 17 s (8 atoms, 2,210 k-points) to 3.6 min (48 atoms, 99 k-points, cell with vacuum) on 16 vCPUs (AMD EPYC), summing to 7.2 min.", "Together these used 4.5 vCPU-hours.", "These runs were for 3 cuts of its faces together."]}}